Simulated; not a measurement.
{"formula": "K3LuF6", "space_group": "C2/m", "property": "Bader charges", "method": {"name": "r²SCAN, with Bader's analysis of the density", "program": "our DFT code", "known_error": "In our tests on over 100 crystals, our DFT code's and VASP's mean charges of an element differed by 0.01 e in the median, and by about 0.3 e at most, in perchlorates, where our DFT code's match a calculation with all the electrons."}, "notes": ["A Bader charge is not an oxidation state: in a salt it's usually smaller, and in an alloy it also counts how the atoms share the space.", "Our own script averages the atoms' charges, and gives any maximum of the density on a bond between two like atoms of a non-metal or metalloid to those atoms.", "The remaining notes are on the crystal's structure and ground state.", "r²SCAN puts Lu's filled 4f levels above fluorine's 2p band, so a fluoride's gap can be too narrow in r²SCAN. In our tests two Lu fluorides' gaps lay 1.2 to 1.3 eV under those with Y in place of Lu, against 0.2 to 0.3 in HSE06.", "The gap of a halide in r²SCAN is typically 25 to 35% too narrow, by our tests."], "caution": "The crystal's structure or ground state is in some doubt; see the notes after the results.", "values": {"mean_charges_e": {"K": 0.9, "Lu": 2.32, "F": -0.84}, "mean_basin_volumes_Å3": {"K": 20.6, "Lu": 11.7, "F": 18.3}}, "structure": {"cell": {"a": 10.886, "b": 6.369, "c": 6.415, "beta": 124.08}, "sites": [["K", "2a", 0, 0, 0], ["K", "4i", 0.2458, 0, 0.7219], ["Lu", "2d", 0, 0.5, 0.5], ["F", "4i", 0.2826, 0, 0.1613], ["F", "8j", 0.07, 0.2668, 0.3498]], "relaxed_in": "r²SCAN", "starting_structure": "a calculated one from the Alexandria database"}, "ground_state": {"method": "r²SCAN", "program": "our DFT code", "energy_above_hull_meV_per_atom": 23, "magnetic_order": "none"}, "notes_on_the_results": {"notes": ["The remaining notes are on the crystal's structure and ground state.", "The crystal's relaxation began in space group P-1 with 10 atoms in the primitive cell, and ended within 0.03 Å of the higher symmetry of space group C2/m.", "Another structure of this formula, one from the Materials Project in space group P2_1/c, lies 10 meV per atom below the crystal."]}, "run_times": {"this_property": ["Our DFT code, r²SCAN single point with Bader charges (10 atoms, 6×6×6 k-mesh): 10 s on 16 vCPUs (AMD EPYC)."]}}